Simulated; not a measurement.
{"formula": "Na2BaCuV2O8", "space_group": "C2/c", "property": "lattice thermal conductivity", "of": {"temperature_K": 600}, "method": {"name": "the phonons' Boltzmann equation with three-phonon, four-phonon and isotope scattering but none by spins, and wave-like tunnelling between branches, on forces from r²SCAN", "program": "The DFT code, phono3py 4.13 and FourPhonon 1.3, with our own scripts for the force constants", "known_error": "In our tests near 300 K, some in PBEsol, crystals that were too anharmonic for this method or had imaginary modes came out at 0.3 to 4 times the measured value."}, "notes": ["The forces are those of the antiferromagnetic state that was calculated, at 0 K. Heat that the spins carry is left out, and so is their scattering of phonons. That scattering would lower the lattice's part, above all where the spins are disordered. In our test at 300 K, MnF₂, MnO and MnTe, and NiO and Fe₂O₃ with a U, came out at 0.7 to 1.4 times their measured conductivities, but Cr₂O₃ at 3.4 times.", "Wavevectors q are in the reciprocal axes of the conventional cell.", "The remaining notes are on the crystal's structure and ground state.", "r²SCAN can choose the wrong magnetic order, or give one to a crystal that really has none."], "caution": "Some of these results are doubtful; see the notes after them.", "structure": {"cell": {"a": 9.352, "b": 5.712, "c": 13.994, "beta": 92.92}, "sites": [["Na", "8f", 0.1608, 0.4267, 0.0882], ["Ba", "4e", 0, 0.8837, 0.25], ["Cu", "4a", 0, 0, 0], ["V", "8f", 0.1776, 0.4194, 0.3716], ["O", "8f", 0.0555, 0.1953, 0.3944], ["O", "8f", 0.1277, 0.3279, 0.9229], ["O", "8f", 0.1514, 0.1453, 0.5839], ["O", "8f", 0.1821, 0.4685, 0.253]], "relaxed_in": "r²SCAN", "starting_structure": "a measured one from the Crystallography Open Database"}, "values": {"conductivity_W_per_m_K": null}, "ground_state": {"method": "r²SCAN", "program": "dft", "energy_above_hull_meV_per_atom": 1, "magnetic_order": "antiferromagnetic"}, "notes_on_the_results": {"notes": ["The conductivity isn't settled, since at 600 K the calculated widths of its phonons are on average 8.7% of their frequencies, and we trust this perturbation theory only up to 8%. Without four-phonon scattering, whose calculated rates are unsure once they are so high, the mean width would be 5.7%. The fitted force constants give no imaginary phonon.", "The solution itself came to 1.25 W/(m K), as a mean over directions. That and the figures below may be far off, and count as no values. In our tests, crystals that were too anharmonic mostly came out at 0.4 to 0.9 times their measured conductivities, but CuI at 4 times. The force constants were fitted to the forces in 36 randomly displaced supercells, with Born charges found by perturbation theory with PBEsol+U, on the crystal as relaxed in that, with a U of 7 eV on Cu and 2.4 eV on V.", "By direction, the solution came to 1.36 W/(m K) along a, 1.08 along b and 1.29 along c, and its principal values are 1.08, 1.22 and 1.44. The lowest lies along b.", "The heat capacity is 2.87 MJ/(m³ K). In displacements as large as classical thermal motion's, the cubic forces are 22% of the harmonic ones. The strongest bonds set that figure, which says little of a loosely held atom. Over all the modes, most of which carry little heat, the phonons' widths are on average 8.7% of their frequencies, and would be 5.7% without four-phonon scattering. Four-phonon collisions make 21% of the scattering of those that carry the heat.", "Half of the heat is carried by phonons below 50 cm⁻¹, and nine tenths below 265, in a spectrum that reaches 933 and whose widest gap runs from 443 to 734. Half is carried by free paths of over 6.2 nm, in modes that hold 0.48% of the heat capacity. Half is carried by phonons that are faster than 2.3 km/s, and half by those that live longer than 2.5 ps. These medians follow whichever modes still carry the heat, so more scattering can raise them.", "By frequency, in steps of 100 cm⁻¹ from zero, the shares of the heat are 76, 11, 3, 2, 1, 0, 0 and 2%, with 4% above 800. By branch, counted from the lowest at each wavevector, the first 6 carry 20, 23, 9, 4, 14 and 1%, and the other 78 together 28%.", "These are the 8 modes with the largest shares of the heat on this mesh of 210 wavevectors, each with its number of equivalent wavevectors, its frequency, speed and lifetime, and their joint share: branch 5 at q = (0, 0, 1/3), ×2, 47 cm⁻¹, 5.4 km/s, 4.0 ps, 4.2%; branch 2 at q = (1/5, 0, 0), ×2, 22 cm⁻¹, 3.1 km/s, 14 ps, 4.0%; branch 1 at q = (0, 0, 1/3), ×2, 19 cm⁻¹, 2.5 km/s, 15 ps, 3.5%; branch 2 at q = (0, 0, 1/3), ×2, 21 cm⁻¹, 2.5 km/s, 15 ps, 3.4%; branch 5 at q = (0, 1/7, 1/3), ×4, 59 cm⁻¹, 4.4 km/s, 2.5 ps, 2.9%; branch 2 at q = (0, 1/7, 0), ×2, 25 cm⁻¹, 2.9 km/s, 8.8 ps, 2.7%; branch 3 at q = (1/5, 0, 0), ×2, 37 cm⁻¹, 5.0 km/s, 3.7 ps, 2.6%; branch 1 at q = (0, 1/7, 0), ×2, 21 cm⁻¹, 2.3 km/s, 14 ps, 2.6%. The modes nearest Γ also stand for the longer waves that the mesh misses, so their shares, and those of the lowest frequencies, depend on the mesh. The four-phonon rates are sampled at random, so the lifetime and share of a mode that is scattered mostly that way can be far off.", "It would be 16% higher without four-phonon scattering, the same with one isotope of each element, and the same by relaxation times, which treat every collision as resisting the flow. Tunnelling between modes gives 52% of it, or 0.65 W/(m K), which is left out of the shares of the heat above. Our own correction for the longest sound waves, which phono3py's mesh samples poorly, gives 9% of the conductivity. In grains of 100 nm, whose walls scatter every phonon, it is 1.18 W/(m K), or 94% as much. That includes 0.65 W/(m K) of tunnelling, which was calculated again with the walls' scattering added to the modes' widths. Of the heat in those grains, tunnelling aside, half is carried below 55 cm⁻¹ and nine tenths below 323, and the lowest three branches carry 48%. With tunnelling, the conductivity within such a grain is 1.29 W/(m K) along a, 1.03 along b and 1.21 along c. Tunnelling isn't calculated again for the mean values without four-phonon scattering and with one isotope of each element, but is held at 0.65 W/(m K).", "By the fitted force constants, the lowest optical mode at Γ is 49 cm⁻¹, moving the atoms mostly along b, with 56% of its kinetic energy on Ba, 20% on O and 17% on V; and the lowest mode of the waves that double the cell, at q = (0, 0, 1/2), is 27 cm⁻¹, with 34% of its kinetic energy on Ba, 26% on O and 21% on V. Under 40 cm⁻¹ the fit can be off by tens of cm⁻¹, and can hide a weak instability. A mode can be low because its atoms are heavy, so these shares needn't show which atom is held most loosely.", "At 600 K its phonons are strongly damped. Heat then also shifts their frequencies, which is left out, and can change the value by a third or more.", "A separate calculation of its harmonic spectrum, by frozen waves, found no imaginary mode at its own wavevectors.", "The remaining notes are on the crystal's structure and ground state.", "Without a U, the gap in r²SCAN of a compound with moments on an open d shell can be several times too narrow."]}, "run_times": {"this_property": ["Drawing of randomly displaced supercells: 5 s on 4 vCPUs (Intel Xeon).", "r²SCAN single point, 40 runs (spin-polarised): from 54 s (168 atoms, 3 k-points) to 7.6 min (280 atoms, 2×2×2 k-mesh) on 16 vCPUs (AMD EPYC), summing to 99 min.", "PBEsol+U single point, 3 runs (56 atoms, spin-polarised): from 9 s (12 k-points) to 23 s (48 k-points) on 16 vCPUs (AMD EPYC), summing to 50 s.", "PBEsol+U search for the lowest filling of the orbitals (56 atoms, 4 k-points, spin-polarised, light settings): 84 s on 4 vCPUs (AMD EPYC).", "PBEsol+U relaxation (56 atoms, 12 k-points, spin-polarised, 6 steps): 24 s on 16 vCPUs (AMD EPYC).", "PBEsol+U single point with band energies, 2 runs (56 atoms, 48 k-points, spin-polarised): 54 s (bands at 17 k-points) and 73 s (bands at 48 k-points) on 16 vCPUs (AMD EPYC).", "PBEsol+U DFPT permittivity and Born charges with their ground state (56 atoms, 24 k-points, further k-points of its own for the field's response, spin-polarised): 3.3 min on 16 vCPUs (AMD EPYC).", "phono3py and FourPhonon, phonon Boltzmann transport with three-phonon scattering and randomly sampled four-phonon processes, after a fit of force constants to given forces (28 atoms, 210 three-phonon q-points): 8.8 min on 16 vCPUs (AMD EPYC).", "Together these used 31 vCPU-hours."]}}